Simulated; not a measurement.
{"fragment": "IrH(PF3)4", "formula": "IrP4HF12", "covered_by": "PF3*, 3 in the cell, or 1.9 a nm²", "face": "Ir(111)", "about": "Part of a network of reactions for the thermal atomic layer deposition of Ir on itself. The slab was cut from the crystal at rev-vdW-DF2's lattice (a = 3.859 Å), and is 11.1 Å thick, with its lowest 67% of atoms held. In rev-vdW-DF2's tests of this slab with Cl, CO and an adatom, a finer k-mesh than the energies' moved an energy of adsorption by up to 0.02 eV (1.0%), a wider cell (where the site was the same) by 0.05 eV (2.3%), and more held layers by 0.06 eV (2.9%), where the percentages are of those energies' mean size.", "method": "Plane-wave PAW DFT in our DFT code. rev-vdW-DF2 made the structures and vibrations, from starts that learned potentials proposed, and r²SCAN+rVV10, optB88-vdW and RPBE are single points on those structures. optB88-vdW is close kin to rev-vdW-DF2, so their agreement shows little. RPBE has no dispersion, so it binds large fragments too weakly, to the slab and to each other. A star marks what is adsorbed. Energies are electronic, with no zero-point energy unless they say so. PET-MAD ran with D3 dispersion. The slab is Ir150, with its lowest 100 atoms held, in a cell of 1.61 nm² by 32.5 Å, with a dipole correction. Its k-mesh is 2×2 shifted for structures and 3×3 shifted for energies, which are extrapolated from a Gaussian smearing of 0.2 eV. Each energy had a search for lower electronic states. rev-vdW-DF2's also tested for a magnet, and the other methods have spin only where it found one. In a bond or a structure the slab's atoms are marked (s) and the layer's (l), and z is from the slab's highest atom under the layer alone. Atoms count as bonded within 1.22 times the sum of their covalent radii plus 0.1 Å, and hollows of different stacking aren't told apart. Wavenumbers are with the slab held still, so by the reduced mass the stretch of a bond to one of its atoms is too low, by up to about half where that atom is much the lighter. The layer is held still too, so the stretch of a heavy atom's bond to one of its light atoms can be several times too low. The layer's copies are spectators, and whatever the equation names is added to them. Every structure has that same count, which stay whole on the slab but are arranged anew, and its energy is taken against the layer alone, as its own search arranged it, which needn't be the lowest way. What is added can squeeze the spectators into the rest of a small cell, which can cost more than on a wide face at this coverage. Only a metal atom that is added, bare or in a complex, may bond to spectators, and not if one of its ligands is their like. Any other bond to one counts as another species, and so as another step. Whether such a layer would form, or last at a process's temperature, isn't tested here.", "the_layer_alone_in_rev-vdW-DF2": {"copies_by_their_bonds": {"P to 1 Ir": 3}}, "known_errors": ["Against 9 binding energies of H, O and small molecules on Ru, Rh and Ir, derived from measurements, the mean absolute error was 0.33 eV (29% of the mean size) in rev-vdW-DF2, 0.49 (43%) in r²SCAN+rVV10, 0.33 (29%) in optB88-vdW and 0.29 (25%) in RPBE. In rev-vdW-DF2, all of them were too strong. RPBE's error is mostly that of NH₃ and two alkanes, which it binds too weakly or not at all. In rev-vdW-DF2, 7 differences between them of over 0.2 eV (0.61 on average) were 25% off, and 100% had the right sign. So rev-vdW-DF2 missed our pass mark (0.2 eV and 25%, with differences under 50% off and 85% right in sign). Trends between faces are barely tested. No measured case had a halogen, a precursor or a large ligand, or was on Mo or a compound.", "In all 26 whole reactions that were checked against tabulated enthalpies (of metal halides, carbonyls and RuO₄), all four methods put the way from the gaseous precursor to the film too far uphill, by a mean 1.6 to 1.9 eV a molecule (47% to 57% of the mean size). Their spread doesn't show this error, and how it's shared among the steps is unknown.", "That check is of clean faces. Among spectators only two values were checked, water's binding among O on Ru and CO's barrier to burning among O on Rh (with 0.44 of a layer, against the measured 0.5), and the mean absolute error was 0.18 eV (20% of the mean size) in rev-vdW-DF2, 0.33 (37%) in r²SCAN+rVV10, 0.18 (21%) in optB88-vdW and 0.27 (30%) in RPBE. These are too few for a pass.", "A lower arrangement may exist. A fragment that is no step's reactant has seldom had such a start.", "Of 161 random states and tops on covered faces, a search twice as long from another seed found one lower by over 0.1 eV for 29 (18%), by 1.12 eV at most, and only a higher one for 25. It found one for 1 of the 2 that had none.", "In 14 random cases with no spin in the narrower cells, VASP's r²SCAN+rVV10 gave the saddles' heights over their two ends within 0.008 eV of this program's on average (1.0% of their mean size), and 0.04 eV at worst."], "search": "The learned potential PET-MAD relaxed 56 starts, and then 32 changes to the lowest. The starts brought the free molecule down onto the layer or into a hole in it, or took its poses from the clean face, so a lower form may lie behind a barrier. One more had DFT's state on the clean face, held while the spectators settled. Some were set aside, as it broke up (1 start). Another learned potential relaxed the lowest again. DFT relaxed 6 of the proposed structures.", "reaction": "IrH(PF3)4(g) → IrH(PF3)4*", "its_energy_eV": {"covered": {"rev-vdW-DF2": -0.77, "r²SCAN+rVV10": -1.07, "optB88-vdW": -1.09, "RPBE": 0.38, "range": "1.47 eV, 178% of their mean size (0.32 eV without RPBE)", "signs": "differ, but only by RPBE's"}}, "in_rev-vdW-DF2": {"bonded": "it lies clear of the slab", "bonds_to_the_slab_Å": "none, and the nearest contact is 3.17 Å", "own_bonds_Å": {"Ir1–P3": 2.23, "F2–P3": 1.58, "P3–F4": 1.58, "P3–F5": 1.58, "Ir1–P7": 2.23, "F6–P7": 1.58, "P7–F8": 1.58, "P7–F9": 1.58, "Ir1–P11": 2.25, "F10–P11": 1.57, "P11–F12": 1.57, "P11–F13": 1.57, "Ir1–P15": 2.23, "F14–P15": 1.58, "P15–F16": 1.58, "P15–F17": 1.58, "Ir1–H18": 1.65}, "bader_charge_e": -0.1, "bader_charges_e": {"Ir1": -0.21, "F2": -0.8, "P3": 2.45, "F4": -0.79, "F5": -0.8, "F6": -0.8, "P7": 2.44, "F8": -0.8, "F9": -0.79, "F10": -0.79, "P11": 2.47, "F12": -0.79, "F13": -0.79, "F14": -0.8, "P15": 2.44, "F16": -0.79, "F17": -0.8}, "work_function_eV": {"the_layer_alone": 5.6, "with_it": 5.45}, "wavenumbers_cm-1": "2 6 16 24 26 27 28 40 40 46 48 49 63 64 66 173 173 174 199 200 211 218 218 218 243 244 259 340 344 344 352 353 365 366 368 481 481 489 510 659 660 792 793 812 814 820 822 827 827 851 864 865 895 1973", "to_the_nearest_spectators_Å": ["F14–F(l) 3.21", "F8–F(l) 3.23", "F5–F(l) 3.42"], "structure_Å": "Ir1 0.00 0.00 4.20; F2 -0.84 3.04 3.20; P3 -1.36 1.75 3.94; F4 -1.96 2.45 5.22; F5 -2.70 1.58 3.12; F6 2.72 1.56 3.13; P7 2.19 0.30 3.94; F8 3.05 -0.79 3.18; F9 3.10 0.46 5.22; F10 -1.35 -0.22 7.21; P11 0.00 0.00 6.45; F12 0.49 1.28 7.21; F13 0.88 -1.07 7.21; F14 -2.24 -2.22 3.19; P15 -0.86 -2.04 3.94; F16 -1.18 -2.91 5.22; F17 -0.06 -3.13 3.12; H18 0.00 0.00 2.55; F(l) -2.67 -5.38 2.92; F(l) 6.06 0.33 2.93; F(l) -5.82 2.95 2.93"}, "notes": ["So that value says nothing of the layer's effect, and isn't given."], "doubts": ["Some of these results are doubtful; see the notes after them."], "notes_on_the_results": {"doubts": ["In rev-vdW-DF2 2 of 6 starts of IrH(PF3)4* didn't stay as they were. The lowest of those became Ir(PF3)3* + PF3* + H*, 2.13 eV below the given state, which may be short-lived."]}, "run_times": ["a search for a fragment's layers with the learned potential PET-MAD (194 atoms): 5,485 s on 16 vCPUs (AMD EPYC).", "anneals by molecular dynamics, and relaxations with a learned potential, and not DFT (162 atoms): 116 s on one shared H100.", "relaxations with a learned potential, and not DFT, 2 runs (162 to 180 atoms): 2 to 4 s each on one shared H100.", "rev-vdW-DF2 relaxation of a slab in our DFT code, 10 runs (162 to 180 atoms): 289 to 6,235 s each on 16 vCPUs (AMD EPYC, Intel Xeon).", "a run of our DFT code that needed more memory, 3 runs (162 to 180 atoms): 261 to 760 s each on 16 vCPUs (AMD EPYC, Intel Xeon).", "rev-vdW-DF2 single point on a slab in our DFT code, with a search for lower electronic states, 3 runs (162 to 180 atoms): 850 to 1,235 s each on 32 vCPUs (AMD EPYC, Intel Xeon).", "a search for a fragment's poses with the learned potential PET-MAD (168 atoms): 2,019 s on 16 vCPUs (AMD EPYC).", "a search for a fragment's poses among spectators with the learned potential PET-MAD (180 atoms): 1,059 s on 16 vCPUs (AMD EPYC).", "a search for spectators' places around a held fragment with the learned potential PET-MAD (180 atoms): 158 s on 16 vCPUs (AMD EPYC).", "r²SCAN+rVV10 single point on a slab in our DFT code, with a search for lower electronic states, 2 runs (162 to 180 atoms): 566 to 971 s each on 16 vCPUs (AMD EPYC).", "optB88-vdW single point on a slab in our DFT code, with a search for lower electronic states, 2 runs (162 to 180 atoms): 317 to 513 s each on 16 vCPUs (AMD EPYC, Intel Xeon).", "RPBE single point on a slab in our DFT code, with a search for lower electronic states, 2 runs (162 to 180 atoms): 352 to 619 s each on 16 vCPUs (Intel Xeon).", "rev-vdW-DF2 single point on a slab in our DFT code, with a search for lower electronic states (162 atoms): 148 s on 16 vCPUs (AMD EPYC).", "rev-vdW-DF2 force constants of an adsorbate by finite differences in our DFT code, 3 runs (180 atoms): 2,595 to 5,145 s each on 16 vCPUs (Intel Xeon)."]}